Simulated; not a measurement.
{"formula": "Gd3AlC", "space_group": "Pm-3m", "property": "Raman spectrum", "method": {"name": "harmonic modes at Γ, from force constants by displacements in r²SCAN", "program": "The DFT code, with our own scripts for the modes and their symmetries", "known_error": "In our tests on 8 metals, half of 23 measured Raman lines were met within 2.1%, but three were 13 to 15% off."}, "notes": ["The magnetic order has less symmetry than the atoms, and the modes are averaged over its domains, so any splitting that it causes is left out.", "Scattering by magnons is left out.", "The k-points can move a metal's low modes far: in our tests a denser mesh raised one by half in one metal, and made a large imaginary one real in another.", "The remaining notes are on the crystal's structure and ground state.", "r²SCAN can choose the wrong magnetic order in a metal."], "caution": "The crystal's structure or ground state is in some doubt; see the notes after the results.", "structure": {"cell": {"a": 4.944}, "sites": [["Gd", "3c", 0, 0.5, 0.5], ["Al", "1a", 0, 0, 0], ["C", "1b", 0.5, 0.5, 0.5]], "relaxed_in": "r²SCAN", "starting_structure": "a calculated one from the Materials Project"}, "values": {"lines_allowed_by_symmetry": 0, "strongest_line_cm-1": null, "strongest_line_percent_of_area": null, "strongest_line_efficiency_1e-9_per_cm_per_sr": 0, "total_efficiency_1e-9_per_cm_per_sr": 0, "lines": [], "optical_modes_by_where_symmetry_allows_them": {"infrared": "3T1u", "neither Raman nor infrared": "T2u"}}, "ground_state": {"method": "r²SCAN", "program": "dft", "energy_above_hull_meV_per_atom": 0, "magnetic_order": "antiferromagnetic"}, "notes_on_the_results": {"notes": ["There is no first-order Raman line. Weaker scattering by pairs of phonons isn't calculated.", "A separate calculation of its harmonic spectrum, by frozen waves, found no imaginary mode at its own wavevectors.", "The remaining notes are on the crystal's structure and ground state.", "In its magnetic order, a distortion strains the crystal by up to 0.3% and shifts atoms by up to 0.05 Å, which is averaged out in the structure that is given."]}, "run_times": {"this_property": ["r²SCAN finite-difference Γ-point phonons with their ground state (10 atoms, 384 k-points, spin-polarised): 18 min on 16 vCPUs (Intel Xeon)."]}}